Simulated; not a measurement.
{"formula": "HoPS4", "space_group": "I4_1/acd", "property": "refractive index and optical absorption", "method": {"name": "r²SCAN by independent particles, moved to HSE06's gap, without excitons, local fields, phonons or spin–orbit coupling", "program": "our DFT code", "known_error": "We have no test with 4f electrons held in the core, and in our tests on 54 other crystals with direct gaps over 1.2 eV, it missed the refractive index measured below the gap by 3% on average."}, "notes": ["The 4f electrons of Ho are held in the core, so every transition from or to them is missing, and the real crystal can absorb light below these onsets.", "The onsets share the error of HSE06's gap. In our tests on six semiconductors with 4f electrons in the core, HSE06's gap was narrower than the measured one, mostly an edge of absorption, by 0.35 eV on average and by up to 0.6.", "Coordinates of k are in the reciprocal axes of the conventional cell.", "The remaining notes are on the crystal's structure and ground state.", "A real form can lie above another if it is made at high pressure or temperature. DFT can also misrank two forms, as r²SCAN puts rutile above anatase, and hcp Co above bcc.", "Ho is calculated as trivalent, with its 4f electrons held in the core, so their moment and levels are left out. Its PAW file is pslibrary's, regenerated with an added f projector that was set by agreement with VASP.", "The gap in r²SCAN is usually too narrow, but the 4f levels that are left out, above all Pr's and Tb's, can really lie inside a wide gap, and make the real one narrower still."], "values": {"refractive_index_at_long_wavelengths": 2.37, "electronic_permittivity": 5.6, "refractive_index_at_589_nm": 2.48, "refractive_index_at_589_nm_by_polarisation": {"across c": 2.46, "along c": 2.51}, "birefringence_at_long_wavelengths": 0.051, "birefringence_at_589_nm": 0.059, "abbe_number": 17, "onset_of_direct_absorption_at_1_per_μm_eV": 3.27, "onset_above_band_gap_eV": 0.07, "onset_of_direct_absorption_at_10_per_μm_eV": 4.15, "direct_absorption_at_589_nm_per_μm": 0, "efficiency_of_an_ideal_solar_cell_0.5_μm_thick_by_direct_absorption_percent": 2.2}, "structure": {"origin_choice": 2, "cell": {"a": 10.696, "c": 19.002}, "sites": [["Ho", "8a", 0, 0.25, 0.375], ["Ho", "8b", 0, 0.25, 0.125], ["P", "16e", 0.0375, 0, 0.25], ["S", "32g", 0.066, 0.0046, 0.8397], ["S", "32g", 0.0872, 0.1136, 0.0036]], "relaxed_in": "r²SCAN", "starting_structure": "a calculated one from the Materials Project"}, "ground_state": {"method": "r²SCAN", "program": "our DFT code", "energy_above_hull_meV_per_atom": 6, "magnetic_order_without_4f_moments": "none"}, "notes_on_the_results": {"notes": ["Every transition is moved up by 0.64 eV, which makes the least direct gap 3.23 eV, as in HSE06. The band gap in HSE06 is 3.20 eV, and without phonons nothing is absorbed between the two.", "The transition across r²SCAN's least direct gap, at a point near k = (0.2, 0, 1), is weak: its Kane energy 2|p|²/m is 0.20 eV, as a mean over polarisations (0.00 across c and 0.59 along c). That is summed over the 2 transitions within about 0.03 eV of the lowest. The first transition at that point whose mean Kane energy is 1 eV or more lies 1.37 eV higher.", "Some polarisation reaches 1 per μm at 3.23 eV, and at 3.44 eV all of them do, a spread of 0.21 eV. By axis, it is first reached at 3.44 eV across c and 3.23 eV along c.", "Up to 10 eV, the mean ε₂, smoothed by 0.1 eV, has peaks of 8.2 at 6.2 eV and 7.6 at 8.0 eV.", "Sunlight (AM1.5G) offers 1.1 mA/cm² above the band gap of 3.20 eV, of which a film 500 nm thick on a mirror, with no reflection at its front, absorbs 0.8. With only the radiative loss of a perfect absorber with that gap, a film's efficiency would be 2.2%.", "The remaining notes are on the crystal's structure and ground state.", "The crystal lies 6 meV per atom above another structure of this formula, one built by analogy with a form of LuPS₄, in space group P2_1/c."]}, "run_times": {"this_property": ["Our DFT code, HSE06 single point with band energies (48 atoms, 2×2×2 k-mesh, bands at 3 k-points): 4.9 min on 32 vCPUs (AMD EPYC).", "Our DFT code, r²SCAN single point with independent-particle optics (48 atoms, 16 k-points, 401 bands, k·p interpolation between the k-points): 4.6 min on 4 vCPUs (AMD EPYC).", "Our DFT code, r²SCAN single point with independent-particle optics (48 atoms, 16 k-points, 1 k-point for the optics, 131 empty bands): 36 s on 16 vCPUs (AMD EPYC).", "Together these used 3.1 vCPU-hours."]}}